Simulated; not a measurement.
{"formula": "Pd6PtBi2", "space_group": "C2/m", "property": "electric field gradients and quadrupole couplings", "method": {"name": "r²SCAN", "program": "our DFT code", "known_error": "These runs use's own PAW data, which differ from the ground state's."}, "notes": ["Spin–orbit coupling is left out, which can move the gradients at and beside Pt and Bi. In our tests it moved some heavy elements' by next to nothing, and Bi's in Bi₂Se₃ by over half.", "We haven't compared a gradient at Pt with measurement, so the known error doesn't cover it."], "caution": "Some of these results are doubtful; see the notes after them.", "values": {"sites": {"Pd1": {"Vzz_1e21_V_per_m2": -5.17, "asymmetry": 0.85, "isotope": "105Pd", "quadrupole_coupling_size_MHz": 82.5, "highest_NQR_line_MHz": 22.3}, "Pd2": {"Vzz_1e21_V_per_m2": 3.02, "asymmetry": 0.23, "isotope": "105Pd", "quadrupole_coupling_size_MHz": 48.3, "highest_NQR_line_MHz": 14.3}, "Pd3": {"Vzz_1e21_V_per_m2": 4.03, "asymmetry": 0.21, "isotope": "105Pd", "quadrupole_coupling_size_MHz": 64.4, "highest_NQR_line_MHz": 19.1}, "Pt": {"Vzz_1e21_V_per_m2": -12.0, "asymmetry": 0.01}, "Bi": {"Vzz_1e21_V_per_m2": -5.88, "asymmetry": 0.37, "Vzz_axis": "at 52° to its shortest bond (to Pd)", "isotope": "209Bi", "quadrupole_coupling_size_MHz": 60.0, "highest_NQR_line_MHz": 9.89}}}, "structure": {"cell": {"a": 8.866, "b": 4.196, "c": 8.581, "beta": 105.67}, "sites": [["Pd", "4i", -0.0001, 0, 0.3358], ["Pd", "4i", 0.3329, 0, 0.1083], ["Pd", "4i", 0.3395, 0, 0.4486], ["Pt", "2a", 0, 0, 0], ["Bi", "4i", 0.3297, 0, 0.7699]], "relaxed_in": "r²SCAN", "starting_structure": "a calculated one from the Alexandria database"}, "ground_state": {"method": "r²SCAN", "program": "our DFT code", "energy_above_hull_meV_per_atom": 32, "magnetic_order": "none"}, "notes_on_the_results": {"notes": ["The gradients are for atoms at rest. Vzz is the tensor's principal value of largest size. A coupling is the size of eQVzz/h, for the isotope's tabulated quadrupole moment Q (Stone, IAEA, INDC(NDS)-0833, 2021, and for Bi arXiv:2503.19488). A site's number counts its element's sites in the structure's order.", "By Löwdin's projections in our DFT code, Bi's p orbital along the axis of Vzz holds 1.03 electrons, and the two across it 1.01 each on average. These counts move charge from anions to cations, so they compare only between sites with like neighbours, and to about 0.03 electron. In our tests an imbalance of under 0.2 electron followed the gradient poorly.", "The gradient at Pd1, Pd2, Pd3 and Pt is what is left of large parts that cancel. In our repeats of gradients over 0.3 × 10²¹ V/m² that passed our other checks, our DFT code's and VASP's sizes differed by over a quarter at 3 of 36 sites of Pd.", "At Pd1, Pd2, Pd3 and Pt, a coarser mesh of k-points may change the gradient by up to a quarter, or by 0.04 × 10²¹ V/m² where it is small.", "Where the asymmetry is near 1, Vzz's sign and axis say little."]}, "run_times": {"this_property": ["Our DFT code, r²SCAN single point with electric field gradients (9 atoms, 2,560 k-points): 53 s on 16 vCPUs (Intel Xeon).", "Our DFT code, r²SCAN single point with electric field gradients on a coarser k-mesh as a check (9 atoms, 1,296 k-points): 3.0 min on 4 vCPUs (Intel Xeon).", "Our DFT code, r²SCAN single point (9 atoms, 576 k-points): 20 s on 16 vCPUs (AMD EPYC).", "Together these used 31 vCPU-minutes."]}}